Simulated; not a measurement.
{"formula": "C24H30F8N2O6", "space_group": "P-1", "property": "refractive index and optical absorption", "method": {"name": "r²SCAN+rVV10 by independent particles, moved to HSE06's gap, without excitons, local fields, phonons or spin–orbit coupling", "program": "dft", "known_error": "In our tests on three crystals of molecules or rare-gas atoms the refractive index was 6 to 9% too high, partly because their relaxed cells are denser than the measured ones."}, "notes": ["Local fields, which are strong in a molecule or a molecular ion, would lower the index most along its bonds, and can halve the birefringence, though they hardly changed a carbonate's.", "The onsets rest on HSE06's gap, which is too narrow in such crystals, and leave out excitons, which lower a real edge and so take back much of that error, or reverse it. In our two tests, that gap lay 0.3 and 0.4 eV above the measured edge of absorption.", "Coordinates of k are in the reciprocal axes of the conventional cell.", "The remaining notes are on the crystal's structure and ground state.", "In a crystal of molecules, the gap in r²SCAN+rVV10 was typically 35 to 45% narrower than by G₀W₀ in our tests."], "caution": "The crystal's structure or ground state is in some doubt; see the notes after the results.", "values": {"refractive_index_at_long_wavelengths": 1.61, "electronic_permittivity": 2.61, "refractive_index_at_589_nm": 1.64, "refractive_index_at_589_nm_by_polarisation": {"at 44° from a": 1.5, "at 33° from b": 1.67, "at 29° from c": 1.74}, "birefringence_at_long_wavelengths": 0.207, "birefringence_at_589_nm": 0.237, "abbe_number": 31, "onset_of_direct_absorption_at_1_per_μm_eV": 5.12, "onset_above_band_gap_eV": 0.01, "onset_of_direct_absorption_at_10_per_μm_eV": 5.21, "direct_absorption_at_589_nm_per_μm": 0, "efficiency_of_an_ideal_solar_cell_0.5_μm_thick_by_direct_absorption_percent": 0.0}, "structure": {"cell": {"a": 8.779, "b": 9.552, "c": 9.578, "alpha": 117.36, "beta": 104.53, "gamma": 102.81}, "sites": [["C", "2i", 0.0263, 0.3, 0.2829], ["C", "2i", 0.0596, 0.4796, 0.3274], ["C", "2i", 0.1454, 0.0922, 0.2076], ["C", "2i", 0.2183, 0.3545, 0.9354], ["C", "2i", 0.2387, 0.2291, 0.8011], ["C", "2i", 0.2938, 0.0588, 0.1692], ["C", "2i", 0.2823, 0.5184, 0.9699], ["C", "2i", 0.2683, 0.7594, 0.5126], ["C", "2i", 0.3177, 0.2641, 0.7064], ["C", "2i", 0.3617, 0.5557, 0.8767], ["C", "2i", 0.3837, 0.4298, 0.7409], ["C", "2i", 0.4153, 0.8768, 0.6859], ["H", "2i", -0.052, 0.5093, 0.3404], ["H", "2i", 0.0258, -0.0156, 0.104], ["H", "2i", 0.0361, 0.2955, 0.3973], ["H", "2i", 0.1042, 0.7861, 0.8162], ["H", "2i", 0.0792, 0.4913, 0.2237], ["H", "2i", 0.1538, 0.1001, 0.3274], ["H", "2i", 0.1653, 0.3273, 0.0149], ["H", "2i", 0.1678, 0.8104, 0.5096], ["H", "2i", 0.2799, 0.9295, 0.1376], ["H", "2i", 0.2967, 0.0662, 0.0586], ["H", "2i", 0.3103, 0.7532, 0.4118], ["H", "2i", 0.3765, 0.8791, 0.787], ["H", "2i", 0.461, 0.3678, 0.5443], ["H", "2i", 0.4587, 1.0068, 0.7133], ["H", "2i", 0.4928, 0.5804, 0.6672], ["O", "2i", 0.1488, 0.2478, 0.2237], ["O", "2i", 0.2065, 0.5943, 0.4838], ["O", "2i", 0.4487, 0.1813, 0.3166], ["N", "2i", 0.4713, 0.4663, 0.656], ["F", "2i", 0.1838, 0.0672, 0.7621], ["F", "2i", 0.2694, 0.6483, 0.0999], ["F", "2i", 0.3375, 0.1372, 0.5795], ["F", "2i", 0.4239, 0.7188, 0.9189]], "relaxed_in": "r²SCAN+rVV10", "starting_structure": "a measured one from the Crystallography Open Database"}, "ground_state": {"method": "r²SCAN+rVV10", "program": "dft", "energy_above_hull_meV_per_atom": 324, "magnetic_order": "none"}, "notes_on_the_results": {"notes": ["Every transition is moved up by 0.89 eV, which makes the least direct gap 5.12 eV, as in HSE06. That is also its band gap, to within 0.02 eV.", "The transition across r²SCAN+rVV10's least direct gap, at a point near k = (0.12, 0.11, −0.18), is weak: its Kane energy 2|p|²/m is 0.25 eV, as a mean over polarisations. The first transition at that point whose mean Kane energy is 1 eV or more lies 0.18 eV higher. But absorption is strong just above that gap, so the transition across the least direct gap doesn't describe the edge.", "Some polarisation reaches 1 per μm at 5.12 eV, and at 5.25 eV all of them do, a spread of 0.13 eV. The first polarisation lies at 18° from c and the last at 45° from a, 82° apart.", "Up to 12 eV, the mean ε₂, smoothed by 0.1 eV, has peaks of 5.2 at 5.3 eV, 3.7 at 6.2 eV, 1.0 at 8.2 eV and 1.0 at 9.4 eV.", "The remaining notes are on the crystal's structure and ground state.", "The crystal's relaxation moved far from the starting structure.", "Its volume ends 9% smaller than in the measured structure from which it began. The calculation leaves out thermal and zero-point expansion."]}, "run_times": {"this_property": ["HSE06 single point with band energies (70 atoms, 8 k-points, bands at 6 k-points): 29 s on 16 vCPUs (AMD EPYC).", "r²SCAN+rVV10 single point with independent-particle optics (70 atoms, 36 k-points, 274 bands, k·p interpolation between the k-points): 37 s on 16 vCPUs (AMD EPYC).", "r²SCAN+rVV10 single point with independent-particle optics (70 atoms, 36 k-points, 1 k-point for the optics, 103 empty bands): 28 s on 16 vCPUs (AMD EPYC).", "Together these used 25 vCPU-minutes."]}}